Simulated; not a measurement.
{"formula": "Mg2Si2AsP3", "space_group": "C2", "property": "point defect", "of": {"defect": "As on P's site", "site": ["P", "4c", 0.2502, 0.2594, 0.7063]}, "method": {"name": "r²SCAN supercell at one k-point, searched from several starting structures in PBEsol, corrected for its size, and set against HSE06's band edges", "program": "VASP 6.6.1, with our DFT code for the band edges and the permittivity, and pydefect 0.10.1 for the correction", "known_error": "This sort of defect wasn't checked systematically, but donors' levels deeper than 0.1 eV were 0.4 eV from measured ones on average, and anion vacancies' 0.6 eV; formation energies were 0.5 eV off for Schottky and Frenkel pairs, nearly all in halides, and a like calculation of neutral oxygen vacancies was 0.8 eV off."}, "notes": ["An electron that might trap itself beside it wasn't sought. Only the nearest neighbours are listed, so longer bonds may be left out.", "The remaining notes are on the crystal's structure and ground state.", "The gap in r²SCAN is typically 20 to 30% too narrow, by our tests."], "structure": {"cell": {"a": 11.771, "b": 5.752, "c": 5.788, "beta": 118.86}, "sites": [["Mg", "4c", 0.129, 0, 0.8723], ["Si", "4c", 0.127, 0.512, 0.3821], ["As", "2a", 0, 0.2937, 0], ["P", "2b", 0, 0.7171, 0.5], ["P", "4c", 0.2502, 0.2594, 0.7063]], "relaxed_in": "r²SCAN", "starting_structure": "a calculated one from the Open Quantum Materials Database"}, "values": {"host_band_gap_eV": 1.93, "stable_charges": [0], "transition_levels": [], "formation_energy_with_fermi_level_at_valence_band_top_eV": {"0": 0.01}, "formation_energy_with_fermi_level_in_mid_gap_eV": 0.01, "growth_for_these_energies": {"favours_the_defect": "most", "chemical_potentials_from_elements_at_0_K_eV": {"As": -0.04, "P": -0.26}, "in_equilibrium_with": ["solid MgSiAs₂ from the Materials Project"]}}, "ground_state": {"method": "r²SCAN", "program": "our DFT code", "energy_above_hull_meV_per_atom": 3, "magnetic_order": "none"}, "notes_on_the_results": {"notes": ["Charges from +2 to −2 were calculated, in a supercell of 48 atoms whose images lie 10.5 Å apart. There, at one mean-value k-point, away from Γ, VASP relaxed 14 defect structures with PBEsol, and then, with r²SCAN, the best at each charge that the defect held. A relaxation stops, often at its first step in the second functional, once it is predicted to gain under 4 meV more in the first or 8 meV in the second, and that gain is counted. One that runs out of steps may have up to 50 meV left. The size correction (after Kumagai and Oba) uses a static permittivity of 10.2 to 10.6 by axis. Of two sites it is on the one that is lowest at a charge of 0, by 0.03 eV in PBEsol. Its other charges were started only there, and on another site its levels may differ.", "Aligned by the mean electrostatic potential, HSE06's valence-band top lies 0.29 eV below r²SCAN's, and its conduction-band bottom 0.07 eV above r²SCAN's, whose gap is 1.58 eV with the supercell's settings. Unless it is said below, a deep level stays put while those edges move, so its depth changes by that edge's shift.", "The defect is neutral at every Fermi level, with no level in the gap.", "At a charge of 0, it has 2 Si at 2.35 Å and 2 Mg at 2.61 Å, where P had 2 Si at 2.26 Å and 2 Mg at 2.55 Å.", "These energies put the crystal 3 meV per atom above its competing phases of other formulas, which is within the functional's error, so it is taken as level with them, which narrows the chemical potentials' range or fixes them."]}, "run_times": {"this_property": ["Our DFT code, r²SCAN single point (8 atoms, 60 k-points): 11 s on 4 vCPUs (AMD EPYC).", "Our DFT code, HSE06 single point with band energies (8 atoms, 60 k-points, bands at 4 k-points): 62 s on 16 vCPUs (AMD EPYC).", "Our DFT code, r²SCAN single point with band energies (8 atoms, 5×5×5 k-mesh, bands at 4 k-points): 10 s on 4 vCPUs (AMD EPYC).", "Our DFT code, r²SCAN DFPT Γ-point phonons, permittivity and Born charges with their ground state (8 atoms, 96 k-points, further k-points of its own for the field's response): 38 s on 16 vCPUs (AMD EPYC).", "pydefect, finite-size charge corrections, 13 runs: 2 to 3 s each on 4 vCPUs (AMD EPYC), summing to 34 s.", "Its runs, timed or not, include those on the perfect crystal, and any on an element, but not those behind its hull of competing phases."]}}